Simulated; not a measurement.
{"formula": "Bi2Si3O9", "space_group": "P6_3/m", "property": "point defect", "of": {"defect": "Pb on Bi's site"}, "method": {"name": "HSE06 supercell at one k-point, with the atoms held where r²SCAN left them after a search in PBEsol, and corrected for its size", "program": "VASP 6.6.1, with our DFT code for the band gap and the permittivities, and pydefect 0.10.1 for the correction", "known_error": "Only two deep acceptors' levels were checked, which were 0.06 and 0.13 eV deeper than measured; it binds localised holes less deeply than our study in r²SCAN, by up to 2 eV in the widest gaps."}, "notes": ["Charges from +1 to −1 were calculated, in a supercell of 84 atoms whose images lie 9.5 Å apart. There, at one mean-value k-point, away from Γ, VASP relaxed eight defect structures with PBEsol, and then, with r²SCAN, the best at each charge that the defect held. A relaxation stops, often at its first step in the second functional, once it is predicted to gain under 4 meV more in the first or 8 meV in the second, and that gain is counted. One that runs out of steps may have up to 50 meV left. The size correction (after Kumagai and Oba) uses a static permittivity of 7.3 to 11.1 by axis.", "Spin–orbit coupling is left out, and could move a level in the 6p shell of Pb by half an eV or more, though hardly one in its 6s shell.", "Only the nearest neighbours are listed, so longer bonds may be left out.", "In such a compound of Bi, HSE06's gap may be too wide as well as too narrow, and the levels' depths err with it.", "The remaining notes are on the crystal's structure and ground state.", "With spin–orbit coupling a gap in r²SCAN is usually too narrow, so it needn't be nearer the real one than the gap without."], "caution": "Some of these results are doubtful; see the notes after them.", "values": {"host_band_gap_eV": 5.09, "stable_charges": [1, 0, -1], "transition_levels": [{"charges": "+1/0", "above_valence_band_eV": 0.69, "below_conduction_band_eV": 4.4}, {"charges": "0/-1", "above_valence_band_eV": 1.05, "below_conduction_band_eV": 4.04}]}, "structure": {"cell": {"a": 6.844, "c": 9.51}, "sites": [["Bi", "4f", "1/3", "2/3", 0.0252], ["Si", "6h", 0.2793, 0.0653, 0.25], ["O", "6h", 0.0565, 0.8102, 0.25], ["O", "12i", 0.0787, 0.6632, 0.6086]], "relaxed_in": "r²SCAN", "starting_structure": "a calculated one from the Materials Project"}, "ground_state": {"method": "r²SCAN", "program": "our DFT code", "energy_above_hull_meV_per_atom": 3, "magnetic_order": "none"}, "notes_on_the_results": {"notes": ["VASP then ran HSE06 on four of the defect's structures and on the perfect cell, with the atoms held. Those are the states that were stable in r²SCAN or might become so, and the hybrid hasn't tested any other charge. The valence-band top is the perfect cell's highest level, moved by r²SCAN's step from its k-point to the true top, and the gap of 5.1 eV is HSE06's by our DFT code. These values leave out spin–orbit coupling, which narrows the ground state's gap by 0.31 eV.", "As the Fermi level rises through the gap, the defect's charge goes from +1 to 0, then −1. (+1/0) lies 0.69 eV above the valence-band top and 4.40 eV below the conduction-band bottom. (0/−1) lies 1.05 eV above the valence-band top and 4.04 eV below the conduction-band bottom.", "Counting from the valence-band top, the study from r²SCAN's energies, in the same gap, has (+1/0) unsettled at 0.53 eV; (0/−1) at 1.39 eV. That study's energy at a charge of 0 isn't plain r²SCAN's, whose self-interaction tends to spread a carrier. The trapped hole's energy is taken from its orbital, as calculated in the same structure without that carrier.", "At a charge of −1, it has 6 O at 2.34 to 2.75 Å, where Bi had 6 O at 2.15 to 2.70 Å. At a charge of 0, with one unpaired electron and 36% of the atoms' spin on one Pb, it has 6 O at 2.19 to 2.66 Å, where Bi had 6 O at 2.15 to 2.70 Å. At a charge of +1, it has 6 O at 2.13 to 2.47 Å, where Bi had 3 O at 2.15 Å.", "With self-interaction taken out, the study in r²SCAN traps a hole 1.39 eV from the valence-band top, at a charge of 0. Methods can differ by half an eV or more on such a carrier, even on one structure.", "The remaining notes are on the crystal's structure and ground state.", "Without spin–orbit coupling, a wide gap in r²SCAN of an oxide of Bi is typically within about 10% of the measured edge of absorption."]}, "run_times": {"this_property": ["Our DFT code, r²SCAN single point (28 atoms, 48 k-points): 11 s on 4 vCPUs (AMD EPYC).", "Our DFT code, r²SCAN single point (28 atoms, 144 k-points): 8 s on 16 vCPUs (AMD EPYC).", "Our DFT code, HSE06 single point (28 atoms, 18 k-points): 41 s on 16 vCPUs (AMD EPYC).", "Our DFT code, r²SCAN single point with band energies (28 atoms, 75 k-points, bands at 4 k-points): 20 s on 4 vCPUs (AMD EPYC).", "Our DFT code, r²SCAN DFPT Γ-point phonons, permittivity and Born charges with their ground state (28 atoms, 48 k-points, further k-points of its own for the field's response): 85 s on 16 vCPUs (Intel Xeon).", "pydefect, finite-size charge corrections, 16 runs: 2 to 3 s each on 4 vCPUs, summing to 37 s.", "Its runs, timed or not, include those on the perfect crystal, and the semilocal search for the defect's structures."]}}